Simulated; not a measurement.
{"formula": "NaGaSiF6", "space_group": "P312", "property": "band gap", "method": {"name": "HSE06, without phonons or spin–orbit coupling, but for the values that name the coupling", "program": "dft"}, "notes": ["HSE06's band edges were sought on its k-mesh, at points where the ground state's bands lie at or near their edges, and where its own levels pointed to a narrower gap. So a place that symmetry doesn't fix is usually taken from those bands, and is only rough.", "Coordinates of k are in the reciprocal axes of the conventional cell."], "structure": {"cell": {"a": 5.465, "c": 5.169}, "sites": [["Na", "1a", 0, 0, 0], ["Ga", "1d", "1/3", "2/3", 0.5], ["Si", "1e", "2/3", "1/3", 0], ["F", "6l", 0.409, 0.0813, 0.8116]], "relaxed_in": "r²SCAN", "starting_structure": "a calculated one from the Alexandria database"}, "values": {"band_gap_eV": 6.16, "gap_type": "indirect", "valence_top_at": "near k = (0.33, 0.33, 0.18)", "conduction_bottom_at": "M", "least_direct_gap_eV": 6.31, "least_direct_gap_at": "A", "band_gap_with_spin_orbit_eV": 6.16}, "ground_state": {"method": "r²SCAN", "program": "dft", "energy_above_hull_meV_per_atom": 87, "band_gap_eV": 5.36, "magnetic_order": "none"}, "notes_on_the_results": {"notes": ["Spin–orbit coupling doesn't change the gap in r²SCAN on this structure, and so is taken not to change HSE06's."], "on_the_method": {"known_error": "In our tests on 19 halides to which it gave over 6 eV, HSE06 was 2 eV narrower than the measured gap on average."}}, "run_times": {"this_property": ["HSE06 single point with band energies (9 atoms, 4×4×4 k-mesh, bands at 1 k-point): 13 s on 16 vCPUs (Intel Xeon).", "r²SCAN+SOC single point with band energies (9 atoms, 81 k-points, with a search for the band edges over many further k-points): 13 s on 16 vCPUs (Intel Xeon).", "Together these used 6.9 vCPU-minutes.", "Of these, the runs added for a study of the band edges with spin–orbit coupling (methods run: r²SCAN+SOC) used 3.5 vCPU-minutes.", "A calculation may also rest on runs that weren't added for it."]}}